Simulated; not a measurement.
{"material": "amorphous Ti₀.₆Y₀.₄O₁.₈ on SiGe", "family": "amorphous insulators on silicon, germanium and other cubic channels", "design": {"channel": "SiGe", "host": "Ti", "guest": "Y", "share": 0.4, "nitrogen": 0}, "what": "one periodic stack of amorphous Ti₀.₆Y₀.₄O₁.₈ and SiGe(001), with two interfaces", "formula": "Ti24Y16Ge44O88Si44", "method": "A stack is periodic, with two abrupt interfaces on SiGe(001), and has no native oxide, interlayer, hydrogen or fixed charge. The insulator has just enough extra anions to take the electrons of the faces' cut bonds. The channel is an unstrained, ordered cell of eight atoms, and not a random alloy. The insulator was melted and quenched between the faces by the learned potential PET-MAD, with every mass set to 25 u, under restraints that keep the channel whole, its back bonds free of anions, the anions apart and the film unpolarised. Then r²SCAN relaxed it for up to about eight steps at one k-point, with the channel's inner planes held, and lined up the two sides by the potentials at their atoms. The insulator's edges are medians over 6 cells of the glass alone, which PET-MAD quenched and r²SCAN relaxed. They are from PBE0 with 1/ε∞ of exact exchange, in one snapshot of PET-MAD's zero-point and 300 K vibrations. The channel's edges are HSE06's at r²SCAN's lattice, with the valence edge raised as spin–orbit coupling raises r²SCAN's. The code is our DFT code, but for the channel's lattice and spin–orbit shift and the glass's ε∞, which are VASP's.", "check_against_measurements": {"summary": "This method failed its check, against internal photoemission from one group on 12 channels and photoemission from seven groups on silicon. Between channels, a change in the insulator's conduction edge over the channel's valence edge was 0.68 eV off (root mean square), where 0.5 was allowed and predicting no change gives 0.70. A change of insulator was 0.69 eV off for electrons, against 0.64, and 0.87 for holes, against 0.92. Without silica, both were about twice as far off as predicting no change. Against internal photoemission, the conduction edges of insulators other than silica lay 0.5 eV too low on silicon, on average, and 0.5 eV too high on germanium. Barriers for holes were 0.7 eV too high on average, and Al₂O₃'s and HfO₂'s on silicon 0.9 to 2.3 eV too high. Nine of the alloy channels weren't compared, SiGe among them. The channel's gap, which the barrier for electrons subtracts, is unchecked, as are the density, the permittivity and the bonds.", "properties": {}}, "caveats": ["The potential feels no long-range field, and it sets where the ions near the interface end up, and so the interface's dipole. Melting eight pairs again in r²SCAN moved their mean barriers by up to 0.7 eV, and the standard errors leave that out.", "A stack has a gap if r²SCAN gives it over 0.3 eV at its one k-point. The others are averaged in, and the mean is unsound if they are the majority.", "By our own rule, a cell is partly crystallised if its cations' strongest Bragg peak is over half a perfect crystal's. Glassy ones have 0.15 to 0.4 of it, and some lie between.", "The hybrid's gaps of these glasses can miss those of real films by about 2 eV either way. Silica's is 9.9 eV against a measured 8.9 (Afanas'ev and Stesmans, 2000)."], "this_stack": {"electron_barrier_ev": 1.533, "hole_barrier_ev": 2.671, "r2scan_gap_at_one_k_point_ev": 0.089}, "mean_of_all_stacks": {"electron_barrier_ev": 1.137, "hole_barrier_ev": 3.067, "percent_with_a_gap": 80.0}, "partly_crystallised": false, "strongest_bragg_peak_of_the_cations": 0.287, "mean_atom_of_the_channel_faces": {"bonds_to_insulator_anions": 1.812, "bonds_to_insulator_cations": 0.0, "bonds_along_the_face": 0.125, "share_with_under_four_bonds": 0.062}, "largest_force_left_ev_angstrom": 0.221, "quench_ps": 14.7, "structure_from_learned_potential": {"lattice_angstrom": [[11.106, 0.0, 0.0], [0.0, 11.106, 0.0], [0.0, 0.0, 30.821]], "sites_fractional": [["Si", 0.0223, 0.0246, 0.4572], ["Ge", 0.2452, 0.2258, 0.4543], ["Si", 0.9786, 0.4558, 0.4573], ["Ge", 0.266, 0.7832, 0.4467], ["Si", 0.4909, 0.9701, 0.4568], ["Ge", 0.7523, 0.2654, 0.4428], ["Si", 0.4978, 0.5266, 0.4549], ["Ge", 0.7166, 0.7295, 0.4596], ["Si", 0.1235, 0.3694, 0.4088], ["Ge", 0.3911, 0.1167, 0.409], ["Si", 0.1154, 0.8881, 0.406], ["Ge", 0.3771, 0.6331, 0.4044], ["Si", 0.6046, 0.3867, 0.4068], ["Ge", 0.8812, 0.1174, 0.4067], ["Si", 0.6175, 0.8663, 0.4069], ["Ge", 0.8805, 0.6216, 0.4156], ["Si", 0.0039, 0.249, 0.3612], ["Ge", 0.2494, 0.005, 0.3614], ["Si", 0.9997, 0.748, 0.3642], ["Ge", 0.2453, 0.5004, 0.3628], ["Si", 0.501, 0.249, 0.3616], ["Ge", 0.7444, 0.9959, 0.3625], ["Si", 0.5032, 0.7492, 0.359], ["Ge", 0.7494, 0.5053, 0.364], ["Si", 0.1223, 0.125, 0.3153], ["Ge", 0.3778, 0.375, 0.3153], ["Si", 0.1223, 0.625, 0.3153], ["Ge", 0.3778, 0.875, 0.3153], ["Si", 0.6223, 0.125, 0.3153], ["Ge", 0.8778, 0.375, 0.3153], ["Si", 0.6223, 0.625, 0.3153], ["Ge", 0.8778, 0.875, 0.3153], ["Si", 0.0027, 0.0, 0.2703], ["Ge", 0.2472, 0.25, 0.2703], ["Si", 0.0027, 0.5, 0.2703], ["Ge", 0.2472, 0.75, 0.2703], ["Si", 0.5027, 0.0, 0.2703], ["Ge", 0.7472, 0.25, 0.2703], ["Si", 0.5027, 0.5, 0.2703], ["Ge", 0.7472, 0.75, 0.2703], ["Si", 0.1223, 0.375, 0.2252], ["Ge", 0.3778, 0.125, 0.2252], ["Si", 0.1223, 0.875, 0.2252], ["Ge", 0.3778, 0.625, 0.2252], ["Si", 0.6223, 0.375, 0.2252], ["Ge", 0.8778, 0.125, 0.2252], ["Si", 0.6223, 0.875, 0.2252], ["Ge", 0.8778, 0.625, 0.2252], ["Si", 0.0027, 0.25, 0.1802], ["Ge", 0.2472, 0.0, 0.1802], ["Si", 0.0027, 0.75, 0.1802], ["Ge", 0.2472, 0.5, 0.1802], ["Si", 0.5027, 0.25, 0.1802], ["Ge", 0.7472, 0.0, 0.1802], ["Si", 0.5027, 0.75, 0.1802], ["Ge", 0.7472, 0.5, 0.1802], ["Si", 0.1223, 0.125, 0.1351], ["Ge", 0.3778, 0.375, 0.1351], ["Si", 0.1223, 0.625, 0.1351], ["Ge", 0.3778, 0.875, 0.1351], ["Si", 0.6223, 0.125, 0.1351], ["Ge", 0.8778, 0.375, 0.1351], ["Si", 0.6223, 0.625, 0.1351], ["Ge", 0.8778, 0.875, 0.1351], ["Si", 0.0068, 0.9931, 0.0916], ["Ge", 0.2506, 0.2512, 0.0908], ["Si", 0.0018, 0.5005, 0.0908], ["Ge", 0.2574, 0.7443, 0.0881], ["Si", 0.503, 0.9984, 0.0903], ["Ge", 0.7503, 0.2476, 0.0901], ["Si", 0.503, 0.4984, 0.088], ["Ge", 0.7521, 0.7494, 0.09], ["Si", 0.1151, 0.369, 0.047], ["Ge", 0.3877, 0.1314, 0.046], ["Si", 0.1351, 0.8786, 0.0461], ["Ge", 0.3865, 0.6223, 0.0381], ["Si", 0.6234, 0.368, 0.0442], ["Ge", 0.8832, 0.118, 0.0483], ["Si", 0.6237, 0.8721, 0.0461], ["Ge", 0.8947, 0.6365, 0.045], ["Si", 0.0391, 0.2021, 0.0059], ["Ge", 0.2121, 0.0572, 0.0083], ["Si", 0.0468, 0.737, 0.9983], ["Ge", 0.2285, 0.499, 0.0002], ["Si", 0.532, 0.221, 0.996], ["Ge", 0.745, 0.0068, 0.0018], ["Si", 0.5433, 0.7316, 0.9951], ["Ge", 0.7492, 0.5132, 0.0068], ["O", 0.4095, 0.0529, 0.831], ["Ti", 0.1792, 0.2577, 0.8213], ["O", 0.3232, 0.5786, 0.7768], ["Y", 0.6984, 0.8105, 0.7362], ["Y", 0.4919, 0.5157, 0.7283], ["Ti", 0.9631, 0.4176, 0.5703], ["Ti", 0.0868, 0.6952, 0.6159], ["O", 0.0779, 0.213, 0.7095], ["O", 0.7015, 0.5241, 0.6175], ["O", 0.9635, 0.9818, 0.5013], ["Y", 0.2907, 0.2468, 0.9222], ["O", 0.2922, 0.8208, 0.8134], ["O", 0.6719, 0.4378, 0.7114], ["O", 0.7838, 0.3461, 0.8774], ["O", 0.834, 0.0289, 0.7881], ["Ti", 0.0071, 0.2451, 0.656], ["Ti", 0.3313, 0.7502, 0.6448], ["Y", 0.8059, 0.2066, 0.8317], ["O", 0.0165, 0.244, 0.8102], ["O", 0.68, 0.9793, 0.8609], ["O", 0.9543, 0.5635, 0.8806], ["O", 0.5457, 0.6783, 0.7643], ["O", 0.9627, 0.6693, 0.6565], ["Y", 0.6628, 0.2491, 0.7233], ["O", 0.1789, 0.7611, 0.6653], ["O", 0.2824, 0.4393, 0.7049], ["O", 0.4398, 0.8309, 0.6816], ["O", 0.8779, 0.469, 0.7998], ["O", 0.5823, 0.322, 0.5245], ["O", 0.9052, 0.0661, 0.8683], ["Ti", 0.4186, 0.9672, 0.7147], ["O", 0.4564, 0.1418, 0.734], ["O", 0.2995, 0.3452, 0.8554], ["Ti", 0.8161, 0.4899, 0.8989], ["Ti", 0.2044, 0.2449, 0.5738], ["O", 0.7538, 0.8077, 0.8044], ["O", 0.0404, 0.4726, 0.5042], ["O", 0.7208, 0.6127, 0.877], ["O", 0.1505, 0.4288, 0.7951], ["O", 0.0405, 0.5638, 0.5797], ["O", 0.4647, 0.2583, 0.9531], ["Ti", 0.5967, 0.6481, 0.6322], ["Y", 0.2834, 0.2261, 0.7011], ["O", 0.4423, 0.5896, 0.8457], ["Ti", 0.7944, 0.0619, 0.6509], ["O", 0.8165, 0.9571, 0.6946], ["O", 0.2715, 0.2133, 0.7769], ["O", 0.3903, 0.2353, 0.5883], ["Ti", 0.5536, 0.9802, 0.8184], ["Y", 0.2, 0.5705, 0.5325], ["Ti", 0.6596, 0.4022, 0.574], ["O", 0.1338, 0.6257, 0.983], ["O", 0.1242, 0.9849, 0.8032], ["O", 0.4927, 0.3533, 0.7712], ["O", 0.4042, 0.478, 0.4924], ["O", 0.1263, 0.1229, 0.468], ["O", 0.5312, 0.7941, 0.9491], ["O", 0.6066, 0.6094, 0.4735], ["O", 0.2622, 0.4073, 0.5641], ["Y", 0.3433, 0.4438, 0.6282], ["Y", 0.823, 0.5273, 0.6782], ["O", 0.9816, 0.0978, 0.6335], ["O", 0.8136, 0.4201, 0.5508], ["Ti", 0.5276, 0.1912, 0.6288], ["O", 0.632, 0.1075, 0.6676], ["O", 0.8353, 0.2633, 0.761], ["O", 0.3298, 0.8642, 0.6024], ["Y", 0.6576, 0.7902, 0.8944], ["O", 0.8643, 0.3652, 0.4629], ["Ti", 0.3499, 0.0226, 0.6026], ["Y", 0.87, 0.6568, 0.8193], ["Y", 0.6467, 0.9159, 0.5549], ["Ti", 0.297, 0.5065, 0.8358], ["O", 0.4629, 0.3047, 0.6674], ["O", 0.3772, 0.8841, 0.4696], ["O", 0.2052, 0.7191, 0.4924], ["O", 0.5835, 0.7661, 0.5959], ["O", 0.0362, 0.8854, 0.7323], ["O", 0.7357, 0.7983, 0.5089], ["Y", 0.9538, 0.0693, 0.7379], ["Y", 0.9996, 0.0006, 0.5699], ["O", 0.8111, 0.9562, 0.9548], ["O", 0.1977, 0.1419, 0.865], ["O", 0.2543, 0.6296, 0.6043], ["O", 0.0441, 0.2686, 0.5621], ["O", 0.8458, 0.2034, 0.6823], ["O", 0.137, 0.6773, 0.7415], ["Ti", 0.0097, 0.7374, 0.7095], ["O", 0.5648, 0.0102, 0.4982], ["O", 0.9389, 0.389, 0.6311], ["O", 0.301, 0.2483, 0.5081], ["O", 0.1591, 0.9056, 0.8873], ["O", 0.01, 0.1883, 0.9555], ["O", 0.245, 0.4065, 0.956], ["O", 0.5187, 0.8245, 0.8427], ["O", 0.4947, 0.4604, 0.5802], ["Ti", 0.4379, 0.7106, 0.808], ["O", 0.3581, 0.0699, 0.6604], ["O", 0.8752, 0.6856, 0.7374], ["O", 0.6076, 0.1548, 0.8029], ["O", 0.2136, 0.5868, 0.8716], ["O", 0.6843, 0.6848, 0.6798], ["O", 0.659, 0.27, 0.6073], ["O", 0.6401, 0.6234, 0.9902], ["Ti", 0.9639, 0.3707, 0.7708], ["O", 0.5458, 0.9332, 0.76], ["Y", 0.0771, 0.7161, 0.8904], ["Ti", 0.1814, 0.5133, 0.7439], ["Ti", 0.4281, 0.3502, 0.5353], ["O", 0.0517, 0.7502, 0.8164], ["O", 0.1837, 0.2806, 0.6351], ["Ti", 0.2369, 0.9826, 0.8453], ["O", 0.0513, 0.8228, 0.5867], ["O", 0.8158, 0.4699, 0.9586], ["O", 0.0172, 0.8073, 0.9546], ["O", 0.6366, 0.1229, 0.9891], ["O", 0.4442, 0.6018, 0.6587], ["O", 0.511, 0.0404, 0.5929], ["O", 0.797, 0.9954, 0.5949], ["Ti", 0.1514, 0.8296, 0.7798], ["Ti", 0.8315, 0.937, 0.8383], ["O", 0.2344, 0.071, 0.9523], ["Y", 0.9954, 0.0037, 0.9242], ["Ti", 0.4501, 0.2061, 0.7879], ["O", 0.2843, 0.9422, 0.7383], ["O", 0.8869, 0.8187, 0.876], ["O", 0.0223, 0.4649, 0.7236], ["O", 0.2029, 0.0758, 0.5759]]}, "structure_after_r2scan": {"lattice_angstrom": [[11.106, 0.0, 0.0], [0.0, 11.106, 0.0], [0.0, 0.0, 30.821]], "sites_fractional": [["Si", 0.0213, 0.023, 0.4564], ["Ge", 0.2413, 0.228, 0.4524], ["Si", 0.9804, 0.4596, 0.4548], ["Ge", 0.2642, 0.7822, 0.4463], ["Si", 0.4903, 0.9702, 0.4549], ["Ge", 0.7576, 0.2746, 0.4371], ["Si", 0.4922, 0.5281, 0.4549], ["Ge", 0.7133, 0.7304, 0.459], ["Si", 0.1234, 0.3701, 0.4066], ["Ge", 0.3872, 0.1181, 0.4078], ["Si", 0.1145, 0.8856, 0.4059], ["Ge", 0.3733, 0.6326, 0.4036], ["Si", 0.5983, 0.3874, 0.4069], ["Ge", 0.8787, 0.1145, 0.4064], ["Si", 0.6181, 0.8663, 0.4053], ["Ge", 0.8776, 0.6241, 0.4143], ["Si", 0.0022, 0.2477, 0.3613], ["Ge", 0.248, 0.0028, 0.3616], ["Si", 0.9989, 0.7483, 0.3637], ["Ge", 0.2451, 0.4995, 0.3615], ["Si", 0.4998, 0.2479, 0.3612], ["Ge", 0.7435, 0.9948, 0.3617], ["Si", 0.5016, 0.7483, 0.3592], ["Ge", 0.748, 0.5038, 0.3642], ["Si", 0.1223, 0.125, 0.3153], ["Ge", 0.3778, 0.375, 0.3153], ["Si", 0.1223, 0.625, 0.3153], ["Ge", 0.3778, 0.875, 0.3153], ["Si", 0.6223, 0.125, 0.3153], ["Ge", 0.8778, 0.375, 0.3153], ["Si", 0.6223, 0.625, 0.3153], ["Ge", 0.8778, 0.875, 0.3153], ["Si", 0.0027, 0.0, 0.2703], ["Ge", 0.2472, 0.25, 0.2703], ["Si", 0.0027, 0.5, 0.2703], ["Ge", 0.2472, 0.75, 0.2703], ["Si", 0.5027, 0.0, 0.2703], ["Ge", 0.7472, 0.25, 0.2703], ["Si", 0.5027, 0.5, 0.2703], ["Ge", 0.7472, 0.75, 0.2703], ["Si", 0.1223, 0.375, 0.2252], ["Ge", 0.3778, 0.125, 0.2252], ["Si", 0.1223, 0.875, 0.2252], ["Ge", 0.3778, 0.625, 0.2252], ["Si", 0.6223, 0.375, 0.2252], ["Ge", 0.8778, 0.125, 0.2252], ["Si", 0.6223, 0.875, 0.2252], ["Ge", 0.8778, 0.625, 0.2252], ["Si", 0.0027, 0.25, 0.1802], ["Ge", 0.2472, 0.0, 0.1802], ["Si", 0.0027, 0.75, 0.1802], ["Ge", 0.2472, 0.5, 0.1802], ["Si", 0.5027, 0.25, 0.1802], ["Ge", 0.7472, 0.0, 0.1802], ["Si", 0.5027, 0.75, 0.1802], ["Ge", 0.7472, 0.5, 0.1802], ["Si", 0.1223, 0.125, 0.1351], ["Ge", 0.3778, 0.375, 0.1351], ["Si", 0.1223, 0.625, 0.1351], ["Ge", 0.3778, 0.875, 0.1351], ["Si", 0.6223, 0.125, 0.1351], ["Ge", 0.8778, 0.375, 0.1351], ["Si", 0.6223, 0.625, 0.1351], ["Ge", 0.8778, 0.875, 0.1351], ["Si", 0.0007, 0.9989, 0.0913], ["Ge", 0.2511, 0.2516, 0.0909], ["Si", 0.0006, 0.5022, 0.0901], ["Ge", 0.255, 0.7465, 0.0879], ["Si", 0.5056, 0.995, 0.0891], ["Ge", 0.7446, 0.2543, 0.09], ["Si", 0.4987, 0.5016, 0.0873], ["Ge", 0.7501, 0.7509, 0.0884], ["Si", 0.1216, 0.3761, 0.0467], ["Ge", 0.3836, 0.1257, 0.0463], ["Si", 0.1269, 0.8786, 0.0469], ["Ge", 0.3848, 0.6287, 0.036], ["Si", 0.6137, 0.3689, 0.0425], ["Ge", 0.8841, 0.1336, 0.0475], ["Si", 0.6284, 0.8757, 0.0408], ["Ge", 0.8889, 0.6332, 0.0424], ["Si", 0.0483, 0.2128, 0.0054], ["Ge", 0.2067, 0.0501, 0.0088], ["Si", 0.0377, 0.7433, 0.9978], ["Ge", 0.2246, 0.5103, 0.9974], ["Si", 0.5177, 0.2188, 0.9952], ["Ge", 0.7481, 0.0267, 0.0002], ["Si", 0.5431, 0.7309, 0.9911], ["Ge", 0.7414, 0.5091, 0.0046], ["O", 0.3946, 0.043, 0.8267], ["Ti", 0.1606, 0.2464, 0.822], ["O", 0.3007, 0.5466, 0.7857], ["Y", 0.7136, 0.8204, 0.739], ["Y", 0.4726, 0.4973, 0.7299], ["Ti", 0.9543, 0.4195, 0.5689], ["Ti", 0.0723, 0.6885, 0.6162], ["O", 0.0577, 0.2073, 0.7116], ["O", 0.6852, 0.5241, 0.6187], ["O", 0.9653, 0.9831, 0.5013], ["Y", 0.2536, 0.2459, 0.9272], ["O", 0.2662, 0.806, 0.8037], ["O", 0.6544, 0.4298, 0.7122], ["O", 0.7952, 0.2989, 0.8752], ["O", 0.8243, 0.9601, 0.7839], ["Ti", 0.9857, 0.2533, 0.6586], ["Ti", 0.3164, 0.7409, 0.6476], ["Y", 0.7902, 0.1536, 0.832], ["O", 0.0032, 0.2045, 0.8061], ["O", 0.6728, 0.9662, 0.8543], ["O", 0.9339, 0.5325, 0.8768], ["O", 0.5033, 0.6668, 0.7621], ["O", 0.9476, 0.6571, 0.656], ["Y", 0.6545, 0.2394, 0.7241], ["O", 0.1638, 0.7328, 0.6703], ["O", 0.271, 0.4287, 0.708], ["O", 0.4113, 0.8312, 0.6842], ["O", 0.849, 0.431, 0.7887], ["O", 0.5748, 0.3287, 0.522], ["O", 0.9082, 0.0115, 0.8645], ["Ti", 0.4127, 0.9774, 0.7119], ["O", 0.456, 0.1477, 0.7322], ["O", 0.2597, 0.3418, 0.8602], ["Ti", 0.8036, 0.4471, 0.8968], ["Ti", 0.1933, 0.2458, 0.5759], ["O", 0.7187, 0.7607, 0.8066], ["O", 0.0414, 0.4762, 0.5011], ["O", 0.6968, 0.5475, 0.8689], ["O", 0.107, 0.3994, 0.793], ["O", 0.027, 0.5709, 0.5753], ["O", 0.4349, 0.2486, 0.9546], ["Ti", 0.588, 0.6529, 0.635], ["Y", 0.2666, 0.2091, 0.7016], ["O", 0.4299, 0.5955, 0.8528], ["Ti", 0.7924, 0.0711, 0.6497], ["O", 0.8199, 0.9717, 0.6935], ["O", 0.2644, 0.2129, 0.7793], ["O", 0.383, 0.2364, 0.5858], ["Ti", 0.542, 0.968, 0.8155], ["Y", 0.1956, 0.5729, 0.5331], ["Ti", 0.6475, 0.4032, 0.5736], ["O", 0.1205, 0.6312, 0.9795], ["O", 0.1089, 0.9748, 0.7984], ["O", 0.4868, 0.3471, 0.7767], ["O", 0.3969, 0.4823, 0.4914], ["O", 0.1239, 0.1238, 0.4639], ["O", 0.5181, 0.7782, 0.9431], ["O", 0.6029, 0.6117, 0.4709], ["O", 0.2507, 0.4052, 0.5636], ["Y", 0.3321, 0.4393, 0.6287], ["Y", 0.8053, 0.5185, 0.6791], ["O", 0.9687, 0.1095, 0.6322], ["O", 0.8034, 0.4206, 0.5502], ["Ti", 0.5124, 0.1879, 0.6289], ["O", 0.6248, 0.107, 0.6656], ["O", 0.8256, 0.209, 0.7597], ["O", 0.3134, 0.8578, 0.6051], ["Y", 0.6152, 0.7246, 0.8838], ["O", 0.8667, 0.3678, 0.4603], ["Ti", 0.3426, 0.0144, 0.5998], ["Y", 0.8373, 0.6094, 0.8174], ["Y", 0.6432, 0.916, 0.555], ["Ti", 0.289, 0.5063, 0.8461], ["O", 0.4499, 0.3037, 0.6661], ["O", 0.3769, 0.8842, 0.4667], ["O", 0.2048, 0.7214, 0.4926], ["O", 0.5787, 0.7681, 0.5967], ["O", 0.0239, 0.8567, 0.733], ["O", 0.7332, 0.7972, 0.5083], ["Y", 0.9649, 0.0478, 0.7479], ["Y", 0.993, 0.0012, 0.5709], ["O", 0.8405, 0.0067, 0.956], ["O", 0.1771, 0.1249, 0.8654], ["O", 0.2397, 0.6256, 0.604], ["O", 0.0362, 0.2713, 0.5598], ["O", 0.8255, 0.233, 0.6757], ["O", 0.1141, 0.6526, 0.7518], ["Ti", 0.0033, 0.7072, 0.7103], ["O", 0.5677, 0.0084, 0.4954], ["O", 0.9368, 0.398, 0.6284], ["O", 0.2981, 0.2503, 0.5049], ["O", 0.1493, 0.8844, 0.8801], ["O", 0.046, 0.2166, 0.9527], ["O", 0.2444, 0.4282, 0.9505], ["O", 0.4891, 0.8181, 0.8375], ["O", 0.4814, 0.4589, 0.5789], ["Ti", 0.406, 0.7004, 0.8058], ["O", 0.3684, 0.0757, 0.6554], ["O", 0.8631, 0.6643, 0.7367], ["O", 0.5983, 0.1403, 0.8013], ["O", 0.1815, 0.6003, 0.8658], ["O", 0.677, 0.6911, 0.6814], ["O", 0.6428, 0.2686, 0.6044], ["O", 0.6416, 0.6237, 0.984], ["Ti", 0.9495, 0.3347, 0.7653], ["O", 0.5416, 0.93, 0.7561], ["Y", 0.0317, 0.7001, 0.8941], ["Ti", 0.1608, 0.4898, 0.7473], ["Ti", 0.4202, 0.3493, 0.535], ["O", 0.989, 0.7571, 0.8224], ["O", 0.1759, 0.2785, 0.6356], ["Ti", 0.2237, 0.9737, 0.842], ["O", 0.0433, 0.8251, 0.5909], ["O", 0.7984, 0.4485, 0.9563], ["O", 0.0058, 0.8153, 0.9537], ["O", 0.6291, 0.1298, 0.9844], ["O", 0.4315, 0.6014, 0.6585], ["O", 0.4997, 0.0351, 0.5871], ["O", 0.7912, 0.998, 0.5944], ["Ti", 0.1066, 0.808, 0.786], ["Ti", 0.8206, 0.8865, 0.841], ["O", 0.2163, 0.0473, 0.9512], ["Y", 0.0156, 0.0145, 0.9249], ["Ti", 0.4417, 0.1981, 0.7881], ["O", 0.2686, 0.0061, 0.7269], ["O", 0.8234, 0.7637, 0.882], ["O", 0.008, 0.4458, 0.7196], ["O", 0.1958, 0.0746, 0.575]]}, "definitions": "The barrier for holes is the channel's valence edge less the insulator's, and that for electrons is the insulator's conduction edge less the channel's. By our own rule, the glass's valence edge passes over one filled level for every 20 anions, which in oxides usually puts it 0.2 to 0.7 eV under the highest, and with nitrogen can put it further. Its conduction edge passes over up to as many empty levels that are spread over fewer than ten atoms.", "run_times": ["r²SCAN and HSE06 on the channel's crystal in our DFT code (8 atoms): 40 s on 16 vCPUs (AMD EPYC).", "melt, quench and vibrations of the glass with PET-MAD, 6 runs (98 atoms): 1,936 to 2,183 s each on 4 vCPUs (AMD EPYC).", "r²SCAN relaxation of the glass in our DFT code, 6 runs (98 atoms): 217 to 572 s each on 16 vCPUs (AMD EPYC, Intel Xeon).", "levels of the glass in our DFT code, once with HSE06 and twice with dielectric-dependent PBE0, 6 runs (98 atoms): 278 to 451 s each on 16 vCPUs (AMD EPYC).", "melt and quench of the insulator on the channel with PET-MAD, 10 runs (216 atoms): 794 to 1,405 s each on 16 vCPUs (AMD EPYC).", "r²SCAN relaxation of the stack in our DFT code, 10 runs (216 atoms): 167 to 406 s each on 16 vCPUs (AMD EPYC, Intel Xeon)."]}